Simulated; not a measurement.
{"formula": "Ra5AmO6", "space_group": "C2/m", "property": "altermagnetism and spin splitting", "method": {"name": "r²SCAN", "program": "dft", "known_error": "Its classing of a given order agreed with a second analysis for all 137 antiferromagnets in our tests, so it is as sure as the calculated order and structure."}, "notes": ["These values belong to the calculated collinear order, which may well not be the real one, and another order would have others.", "The values leave out spin–orbit coupling.", "The remaining notes are on the crystal's structure and ground state.", "Nearly all the compounds of Am and Ra from which the hull is built are copies of like elements' compounds, so a missing competing phase is likelier than usual.", "A partly filled 5f shell has several states in r²SCAN, and a calculation can end in one that is up to 0.1 eV per atom above the lowest, with another gap and another ranking of the magnetic orders. In our tests, r²SCAN's volumes for metals with moments on americium ran from 4 to 15% too large. In our tests against measurement, r²SCAN bound trivalent americium too weakly, by about 0.8 eV for each Am atom, and tetravalent by 0.4. So it can make americium divalent where it really isn't.", "The moments on americium are the spins alone, without the orbital moment. In trivalent americium, the usual kind, the orbital moment cancels the spin, so americium may really have no moment.", "DFT can miss strong correlation in the 5f bands of americium, so the real states at the Fermi level may be quite different.", "Without a U, r²SCAN can turn an insulating oxide or halide with moments into a metal.", "r²SCAN can give a metal moments that are too large, or that the real one lacks, and can choose the wrong order."], "caution": "The crystal's structure or ground state is in some doubt; see the notes after the results.", "structure": {"cell": {"a": 6.872, "b": 11.932, "c": 6.828, "beta": 109.45}, "sites": [["Ra", "2a", 0, 0, 0], ["Ra", "4g", 0, 0.3369, 0], ["Ra", "4h", 0, 0.1673, 0.5], ["Am", "2d", 0, 0.5, 0.5], ["O", "4i", 0.2761, 0, 0.7403], ["O", "8j", 0.2246, 0.351, 0.7281]], "relaxed_in": "r²SCAN", "starting_structure": "a guess, made by putting other elements into another crystal's structure, with its cell estimated from like compounds, by learned potentials and a fit to DFT's volumes"}, "values": {"is_altermagnet": false, "largest_spin_moment_within_a_sphere_μB": 5.96}, "ground_state": {"method": "r²SCAN", "program": "dft", "energy_above_hull_meV_per_atom": 41, "magnetic_order": "antiferromagnetic", "kind_of_order_is_decided_in_this_method": false}, "notes_on_the_results": {"notes": ["In the calculated order, spins are parallel out to 6.83 Å, and opposed in 2/3 of the Am–Am pairs at 6.88 Å and in none at 7.91 Å. The real crystal's pattern can be another.", "It isn't an altermagnet, since a translation takes one spin's atoms to the other's, which makes the two spins' bands the same at every k-point. None of the orders that were searched is one.", "The remaining notes are on the crystal's structure and ground state.", "The magnetic order is undecided, since the lowest states are too close to rank with confidence.", "Spin–orbit coupling takes the ground state's density of states at the Fermi level from 0.42 to 0.59 per eV per atom. So large a change may come from a sharp peak, and is then unreliable."]}}